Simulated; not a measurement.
{"formula": "Y3Cu2Sn4", "space_group": "C2/m", "property": "plasma frequency and Fermi velocity", "method": {"name": "r²SCAN", "program": "The DFT code and BoltzTraP2 26.3.1", "known_error": "In our tests on 28 metals, its plasma frequencies missed the measured ones by 13% in the median and were mostly too high, most of all in the magnets Fe and FeSn, at 1.7 and 2.6 times the measured."}, "notes": ["BoltzTraP2 interpolated the bands from 757 irreducible k-points. The sums over the Fermi surface are at 300 K, without spin–orbit coupling. The plasma frequency is Drude's, unscreened. All electrons are taken to have one mean free path λ, which isn't calculated. Correlations that make electrons heavier are left out."], "structure": {"cell": {"a": 11.429, "b": 4.405, "c": 8.588, "beta": 105.34}, "sites": [["Y", "2a", 0, 0, 0], ["Y", "4i", 0.3717, 0, 0.3089], ["Cu", "4i", 0.2937, 0, 0.6059], ["Sn", "4i", 0.0797, 0, 0.3838], ["Sn", "4i", 0.2967, 0, 0.915]], "relaxed_in": "r²SCAN", "starting_structure": "a calculated one from the Alexandria database"}, "values": {"plasma_frequency_eV": 3.05, "rms_fermi_velocity_1e5_m_per_s": 5.49, "resistivity_times_mean_free_path_1e-16_ohm_m2": 30.4, "lowest_plasma_frequency_eV": 2.5, "highest_plasma_frequency_eV": 3.38, "resistivity_times_mean_free_path_along_best_axis_1e-16_ohm_m2": 25.8, "resistivity_times_mean_free_path_along_worst_axis_1e-16_ohm_m2": 43.8}, "ground_state": {"method": "r²SCAN", "program": "dft", "energy_above_hull_meV_per_atom": 43, "magnetic_order": "none"}, "notes_on_the_results": {"notes": ["The plasma frequency is 3.38 eV along b, 3.20 along a and 2.50 normal to the ab plane, with a root mean square of 3.05. On their own k-mesh, these sums have 0.27 states per eV and atom at the Fermi level.", "The resistivity times λ is 25.8 × 10⁻¹⁶ Ω m² along b, 27.0 at 6° from the normal to the bc plane and 43.8 at 6° from c, with a harmonic mean of 30.4."]}, "run_times": {"this_property": ["r²SCAN single point with band energies, 5 runs (9 atoms, 240 k-points): from 14 s (bands at 121 k-points) to 25 s (bands at 757 k-points) on 16 vCPUs (AMD EPYC), summing to 92 s.", "BoltzTraP2, band interpolation and Boltzmann transport, 3 runs (9 atoms, 5 bands): from 3 s (121 irreducible k-points) to 5 s (757 irreducible k-points) on 4 vCPUs (AMD EPYC), summing to 11 s.", "Together these used 25 vCPU-minutes."]}}